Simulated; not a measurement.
{"material": "amorphous SiO₂/largely crystalline HfO₂ with an oxide layer of 75% Nb and 25% Li", "family": "dipole layers between amorphous silica and largely crystalline hafnia", "design": {"dopant": "Li", "codopant": "Nb", "share": 75}, "added_cations_1e14_per_cm2": {"Li": 1.81, "Nb": 5.44}, "method": "Learned potentials made this structure. NEP89 quenched the two films, and PET-MAD relaxed them, and then, with every mass set to 25 u, melted the middle of the stack at 5000 K, held it at 3200 K for 4.5 ps, cooled it to 1400 K in 9 ps and then to 100 K, and relaxed it. r²SCAN at 500 eV (PAW, Γ point, dipole correction) then relaxed it for up to 12 steps, towards 0.12 eV/Å. Atoms tagged 0 stayed where the potentials put them, and those tagged 2 moved as one body. The undoped stacks' and crystalline oxides' values were calculated beforehand in the DFT code, with the same PAW files. A threshold shift is the vacuum step of a blank, which is the same stack with a layer of HfO₂, less this stack's.", "check_against_measurements": "This method missed its check: for six elements, differences between mean shifts were 0.32 V off, where 0.25 was allowed and predicting no change gives 0.44. That supports a large change's direction, and not its size. The other quantities are unchecked. No measured shift was compared for Li. No measured shift was compared for Nb.", "limits": "There is no silicon channel, gate metal or fixed charge, and the layer was put at the interface by hand. The potentials have no explicit long-range electrostatics. PET-MAD's energies favour large dipoles more than r²SCAN's do, so it probably exaggerates differences between layers. The slab's free faces can set its gap. The melt's height is fixed by an assumed volume for each oxide, which the added thickness mostly repeats.", "note": "This is one small glass. Its step scatters from glass to glass by 0.6 to 1.2 V, depending on the layer, so only the mean of many is a prediction. A state's shares are as the DFT code divides it among the atoms, and another division would give other shares.", "zero_of_the_shifts": "The blank only adds HfO₂ to HfO₂, which should shift nothing, yet its vacuum step lies 0.26 ± 0.05 V from that of the stack with no layer, for an unknown cause. So the zero of these shifts is unsure by about that much, and those from the blank were mostly more negative than the measured ones.", "threshold_shift_of_all_cells_V": {"mean": -0.38, "standard_error": 0.066, "cells": 128, "mean_from_the_stack_with_no_layer": -0.116}, "r2SCAN": {"vacuum_step_hafnia_less_silica_eV": -1.489, "slab_gap_eV": 3.003, "highest_filled_state_shares": {"Si": 0.0, "O": 0.95, "Hf": 0.05, "Nb": 0.0, "Li": 0.0}, "lowest_empty_state_shares": {"Si": 0.0, "O": 0.32, "Hf": 0.05, "Nb": 0.63, "Li": 0.0}, "threshold_shift_V": -0.019, "largest_force_left_eV_per_angstrom": 0.073, "dopants": {"Li": {"effective_coordination_number": 4.03, "oxygen_bond_angstrom": 2.028, "share_of_its_oxygens_on_Si": 0.67, "share_of_its_oxygens_on_Hf": 0.33}, "Nb": {"effective_coordination_number": 4.5, "oxygen_bond_angstrom": 1.907, "share_of_its_oxygens_on_Si": 0.23, "share_of_its_oxygens_on_Hf": 0.54}}, "Si_O_Si_bridges": 42, "oxygens_on_one_Si": 12, "O_O_bonds": 0}, "structure_from_the_learned_potentials": {"cell_angstrom": [10.5, 10.5, 29.0], "elements": "Si O O O O O O Si O Si O O Si O Si Si O O O O O O O Si O Si Si Si O Si O O Si O Si O O O Si Si O O O O O O Si Si O O O O O O Si Si O O O O O Si Si O O O O Si O Si O Si O Hf Hf O Hf Hf Hf O O Hf Hf O O Hf Hf O Hf O O O O O O O Hf O Hf Hf O O O Hf O O O O O O Hf O O Hf O O O Hf O O O Hf O O O Hf O Hf O O O O O O O Hf Hf O Hf Hf O O O O Nb Li O O Nb O O O Nb Nb O O O O Nb O O O O O Li O O Nb", "tags": "000101010101000101100110101010011100000101101001111000110010110010111110122221212221221211212122211112212211221111111222222112211121212112212111111111111111111111111111", "positions_angstrom": [[4.192, 7.309, 6.131], [10.113, 2.678, 6.807], [5.676, 0.878, 5.009], [4.415, 4.614, 11.983], [7.445, 2.252, 6.514], [3.849, 2.807, 13.966], [2.158, 2.069, 6.286], [6.658, 1.028, 12.192], [2.629, 6.923, 5.904], [0.005, 1.742, 11.239], [1.363, 6.406, 8.232], [2.434, 5.489, 10.493], [7.486, 5.762, 8.465], [6.693, 7.176, 8.352], [5.198, 10.013, 5.828], [8.485, 0.328, 9.672], [8.448, 8.192, 6.264], [7.791, 4.96, 9.836], [0.45, 9.431, 12.394], [10.499, 6.681, 5.864], [5.989, 3.708, 5.141], [3.765, 3.285, 9.901], [0.884, 7.59, 10.568], [3.377, 1.341, 7.081], [0.382, 7.002, 13.201], [1.363, 6.176, 6.604], [8.236, 6.792, 15.559], [5.959, 2.256, 5.891], [9.779, 0.5, 15.208], [1.162, 3.162, 6.967], [6.44, 9.789, 6.849], [8.048, 7.098, 14.006], [1.162, 6.187, 9.812], [7.753, 1.568, 13.31], [8.837, 1.728, 7.112], [5.156, 6.067, 5.772], [8.263, 9.516, 8.668], [6.666, 4.734, 7.511], [5.213, 7.354, 8.969], [9.082, 4.595, 10.746], [4.788, 8.552, 5.225], [6.472, 6.896, 12.035], [4.833, 5.84, 9.584], [4.737, 2.256, 6.991], [7.314, 0.606, 10.754], [1.644, 3.34, 8.523], [6.424, 5.077, 5.917], [4.974, 3.454, 12.961], [5.791, 10.227, 12.605], [9.454, 3.035, 11.051], [9.884, 0.43, 10.502], [8.926, 6.031, 7.782], [8.643, 1.626, 8.719], [3.774, 10.405, 6.497], [0.568, 7.34, 14.767], [8.004, 6.701, 12.452], [4.245, 7.67, 7.729], [7.83, 5.786, 5.417], [5.661, 2.305, 12.039], [1.404, 4.589, 6.281], [8.624, 5.177, 12.216], [0.072, 7.965, 11.909], [8.938, 6.659, 6.271], [8.978, 0.225, 6.499], [7.615, 6.717, 19.68], [2.813, 1.052, 8.578], [10.385, 5.252, 10.122], [2.483, 2.377, 9.498], [1.518, 1.996, 10.722], [3.902, 4.828, 10.461], [6.981, 2.749, 16.425], [8.029, 9.513, 7.057], [7.059, 0.102, 15.357], [9.577, 1.433, 23.564], [4.329, 9.266, 22.463], [0.83, 7.827, 23.988], [6.078, 1.431, 23.565], [5.912, 10.443, 19.747], [9.577, 6.682, 23.563], [4.205, 9.543, 20.379], [2.579, 8.15, 22.171], [7.827, 9.269, 22.466], [2.578, 6.679, 23.56], [2.269, 6.984, 17.99], [0.825, 5.387, 23.93], [0.828, 4.016, 22.462], [2.607, 0.196, 19.745], [7.823, 5.389, 23.937], [2.763, 5.865, 19.976], [7.651, 9.448, 20.205], [7.829, 2.581, 23.99], [1.785, 9.929, 18.008], [6.078, 2.902, 22.175], [9.688, 9.435, 18.058], [7.829, 7.831, 23.991], [4.327, 7.828, 23.989], [7.826, 4.019, 22.465], [9.652, 7.015, 18.399], [8.016, 8.37, 18.535], [4.452, 2.808, 18.666], [2.897, 4.51, 18.454], [2.578, 2.899, 22.17], [4.326, 2.578, 23.989], [0.856, 0.072, 13.893], [7.823, 0.14, 23.939], [9.566, 0.18, 21.98], [0.909, 6.72, 20.151], [5.162, 8.414, 10.184], [0.83, 2.578, 23.988], [2.574, 0.175, 21.978], [0.113, 0.42, 17.095], [4.428, 4.134, 20.365], [1.873, 6.483, 15.223], [0.77, 8.254, 18.767], [1.195, 4.212, 16.778], [5.539, 8.317, 14.519], [4.349, 5.699, 16.271], [0.828, 9.266, 22.462], [9.577, 8.154, 22.175], [6.073, 0.179, 21.979], [0.825, 0.137, 23.932], [4.328, 4.017, 22.462], [2.575, 5.425, 21.978], [7.857, 4.203, 20.244], [6.059, 4.305, 18.223], [6.078, 6.679, 23.564], [6.072, 5.428, 21.977], [6.025, 5.509, 19.919], [4.317, 0.81, 18.7], [1.07, 9.404, 20.352], [4.328, 0.136, 23.934], [6.21, 9.302, 18.031], [6.079, 8.152, 22.176], [0.328, 1.7, 18.636], [9.566, 5.429, 21.978], [5.841, 4.359, 15.946], [7.805, 2.988, 18.34], [9.578, 2.904, 22.175], [2.578, 1.43, 23.562], [9.511, 5.592, 19.833], [4.328, 5.386, 23.933], [2.548, 2.268, 19.399], [7.536, 5.455, 16.093], [4.486, 6.745, 19.799], [8.296, 1.764, 15.248], [9.875, 4.593, 16.146], [0.736, 8.886, 15.169], [0.106, 1.634, 12.835], [2.578, 5.638, 16.713], [6.013, 4.13, 14.009], [2.805, 0.383, 13.844], [1.668, 1.373, 15.971], [5.95, 9.344, 15.926], [1.079, 3.359, 18.576], [4.258, 2.903, 16.637], [3.615, 7.993, 12.514], [4.416, 0.046, 16.022], [8.97, 7.727, 11.623], [5.237, 8.407, 12.175], [0.787, 4.237, 20.236], [9.874, 6.605, 15.665], [9.205, 3.276, 14.914], [9.582, 4.143, 18.316], [6.456, 1.884, 19.304], [9.041, 3.151, 13.038], [8.816, 1.512, 17.276], [7.636, 8.017, 16.448], [3.405, 1.434, 15.274]]}, "structure_after_r2SCAN": {"cell_angstrom": [10.5, 10.5, 29.0], "elements": "Si O O O O O O Si O Si O O Si O Si Si O O O O O O O Si O Si Si Si O Si O O Si O Si O O O Si Si O O O O O O Si Si O O O O O O Si Si O O O O O Si Si O O O O Si O Si O Si O Hf Hf O Hf Hf Hf O O Hf Hf O O Hf Hf O Hf O O O O O O O Hf O Hf Hf O O O Hf O O O O O O Hf O O Hf O O O Hf O O O Hf O O O Hf O Hf O O O O O O O Hf Hf O Hf Hf O O O O Nb Li O O Nb O O O Nb Nb O O O O Nb O O O O O Li O O Nb", "tags": "000101010101000101100110101010011100000101101001111000110010110010111110122221212221221211212122211112212211221111111222222112211121212112212111111111111111111111111111", "positions_angstrom": [[4.192, 7.309, 6.131], [10.113, 2.678, 6.807], [5.676, 0.878, 5.009], [4.48, 4.551, 11.951], [7.445, 2.252, 6.514], [3.969, 2.708, 13.912], [2.158, 2.069, 6.286], [6.695, 0.935, 12.169], [2.629, 6.923, 5.904], [0.07, 1.672, 11.23], [1.363, 6.406, 8.232], [2.455, 5.39, 10.478], [7.486, 5.762, 8.465], [6.693, 7.176, 8.352], [5.198, 10.013, 5.828], [8.539, 0.31, 9.655], [8.448, 8.192, 6.264], [7.814, 4.909, 9.808], [0.461, 9.291, 12.354], [10.499, 6.681, 5.864], [5.989, 3.708, 5.141], [3.82, 3.255, 9.849], [0.917, 7.486, 10.55], [3.377, 1.341, 7.081], [0.502, 6.833, 13.147], [1.363, 6.176, 6.604], [8.415, 6.497, 15.523], [5.959, 2.256, 5.891], [9.991, 0.276, 15.147], [1.162, 3.162, 6.967], [6.44, 9.789, 6.849], [8.129, 6.844, 14.002], [1.186, 6.091, 9.793], [7.779, 1.434, 13.31], [8.837, 1.728, 7.112], [5.156, 6.067, 5.772], [8.263, 9.516, 8.668], [6.666, 4.734, 7.511], [5.213, 7.354, 8.969], [9.104, 4.49, 10.699], [4.788, 8.552, 5.225], [6.509, 6.798, 12.014], [4.845, 5.829, 9.57], [4.737, 2.256, 6.991], [7.394, 0.518, 10.766], [1.644, 3.34, 8.523], [6.424, 5.077, 5.917], [5.07, 3.381, 12.898], [5.802, 10.162, 12.598], [9.49, 2.939, 11.053], [9.968, 0.386, 10.433], [8.926, 6.031, 7.782], [8.643, 1.626, 8.719], [3.774, 10.405, 6.497], [0.756, 7.128, 14.713], [8.027, 6.548, 12.435], [4.245, 7.67, 7.729], [7.83, 5.786, 5.417], [5.747, 2.239, 11.962], [1.404, 4.589, 6.281], [8.638, 5.029, 12.182], [0.113, 7.813, 11.896], [8.938, 6.659, 6.271], [8.978, 0.225, 6.499], [7.826, 6.384, 19.605], [2.813, 1.052, 8.578], [10.409, 5.149, 10.088], [2.506, 2.38, 9.486], [1.572, 2.006, 10.734], [3.948, 4.786, 10.435], [7.141, 2.427, 16.331], [8.029, 9.513, 7.057], [7.388, -0.276, 15.273], [9.799, 1.078, 23.479], [4.551, 8.912, 22.378], [1.053, 7.473, 23.903], [6.3, 1.077, 23.48], [6.129, 10.138, 19.67], [9.799, 6.328, 23.478], [4.424, 9.222, 20.288], [2.801, 7.795, 22.086], [8.049, 8.915, 22.382], [2.801, 6.325, 23.475], [2.475, 6.668, 17.91], [1.047, 5.032, 23.845], [1.05, 3.661, 22.377], [2.823, -0.126, 19.657], [8.045, 5.034, 23.852], [2.968, 5.528, 19.898], [7.855, 9.109, 20.137], [8.051, 2.227, 23.906], [2.001, 9.596, 17.93], [6.301, 2.547, 22.09], [9.887, 9.12, 17.986], [8.052, 7.476, 23.906], [4.55, 7.473, 23.904], [8.049, 3.664, 22.38], [9.861, 6.699, 18.34], [8.214, 8.05, 18.467], [4.659, 2.506, 18.576], [3.109, 4.202, 18.359], [2.8, 2.545, 22.085], [4.548, 2.224, 23.904], [1.012, -0.098, 13.808], [8.045, -0.215, 23.854], [9.788, -0.174, 21.895], [1.122, 6.396, 20.081], [5.171, 8.381, 10.211], [1.053, 2.223, 23.903], [2.796, -0.179, 21.893], [0.306, 0.098, 17.022], [4.648, 3.793, 20.282], [2.051, 6.238, 15.154], [0.98, 7.934, 18.694], [1.405, 3.925, 16.683], [5.681, 8.121, 14.431], [4.568, 5.437, 16.213], [1.051, 8.911, 22.378], [9.799, 7.799, 22.09], [6.296, -0.176, 21.894], [1.047, -0.218, 23.847], [4.55, 3.662, 22.377], [2.797, 5.07, 21.893], [8.076, 3.865, 20.161], [6.272, 3.996, 18.14], [6.3, 6.325, 23.479], [6.294, 5.074, 21.892], [6.241, 5.181, 19.844], [4.532, 0.513, 18.633], [1.287, 9.078, 20.274], [4.551, -0.218, 23.85], [6.43, 9.053, 17.952], [6.301, 7.798, 22.091], [0.545, 1.381, 18.55], [9.788, 5.074, 21.893], [6.046, 4.089, 15.882], [8.01, 2.679, 18.255], [9.8, 2.549, 22.09], [2.8, 1.076, 23.477], [9.728, 5.265, 19.755], [4.55, 5.031, 23.848], [2.76, 1.954, 19.3], [7.787, 5.122, 16.066], [4.697, 6.398, 19.72], [8.487, 1.514, 15.177], [10.074, 4.335, 16.099], [0.946, 8.678, 15.102], [0.191, 1.468, 12.814], [2.786, 5.349, 16.614], [6.157, 4.012, 13.929], [2.96, 0.262, 13.697], [1.886, 1.103, 15.937], [6.154, 9.109, 15.851], [1.297, 3.042, 18.469], [4.453, 2.66, 16.554], [3.655, 7.916, 12.532], [4.698, -0.091, 15.837], [9.015, 7.573, 11.637], [5.277, 8.318, 12.196], [1.026, 3.908, 20.145], [10.057, 6.387, 15.599], [9.382, 3.038, 14.871], [9.808, 3.832, 18.238], [6.681, 1.568, 19.214], [8.998, 3.138, 13.018], [9.014, 1.222, 17.202], [7.778, 7.682, 16.428], [3.582, 1.245, 15.154]]}, "run_times": ["melt and quench of 2 cells with the learned potential PET-MAD, 64 runs (168 atoms): 2,368 to 6,025 s each on 4 vCPUs (AMD EPYC, Intel Xeon).", "r²SCAN relaxation, 128 runs (168 atoms): 86 to 1,017 s each on 16 vCPUs (AMD EPYC, Intel Xeon).", "HSE06 single point, 4 runs (168 atoms): 381 to 480 s each on 16 vCPUs (AMD EPYC)."]}